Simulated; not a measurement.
{"formula": "La5PtIn2", "space_group": "Pbam", "property": "plasma frequency and Fermi velocity", "method": {"name": "r²SCAN", "program": "The DFT code and BoltzTraP2 26.3.1", "known_error": "In our tests on 28 metals, its plasma frequencies missed the measured ones by 13% in the median and were mostly too high, most of all in the magnets Fe and FeSn, at 1.7 and 2.6 times the measured."}, "notes": ["BoltzTraP2 interpolated the bands from 1276 irreducible k-points. The sums over the Fermi surface are at 300 K, without spin–orbit coupling. The plasma frequency is Drude's, unscreened. All electrons are taken to have one mean free path λ, which isn't calculated. Correlations that make electrons heavier are left out."], "values": {"plasma_frequency_eV": 2.01, "rms_fermi_velocity_1e5_m_per_s": 2.15, "resistivity_times_mean_free_path_1e-16_ohm_m2": 28.4, "lowest_plasma_frequency_eV": 1.82, "highest_plasma_frequency_eV": 2.3, "resistivity_times_mean_free_path_along_best_axis_1e-16_ohm_m2": 21.1, "resistivity_times_mean_free_path_along_worst_axis_1e-16_ohm_m2": 35.7}, "structure": {"cell": {"a": 8.066, "b": 12.935, "c": 4.994}, "sites": [["La", "2a", 0, 0, 0], ["La", "4g", 0.1333, 0.2953, 0], ["La", "4h", 0.1845, 0.5735, 0.5], ["Pt", "2c", 0, 0.5, 0], ["In", "4h", 0.0834, 0.8338, 0.5]], "relaxed_in": "r²SCAN", "starting_structure": "a calculated one from the Alexandria database"}, "ground_state": {"method": "r²SCAN", "program": "dft", "energy_above_hull_meV_per_atom": 23, "magnetic_order": "none"}, "notes_on_the_results": {"notes": ["The plasma frequency is 2.30 eV along c, 1.88 along a and 1.82 along b, with a root mean square of 2.01. On their own k-mesh, these sums have 1.09 states per eV and atom at the Fermi level.", "The resistivity times λ is 21.1 × 10⁻¹⁶ Ω m² along c, 33.1 along a and 35.7 along b, with a harmonic mean of 28.4."]}, "run_times": {"this_property": ["r²SCAN single point with band energies, 10 runs (16 atoms, 108 k-points): from 21 s (bands at 36 k-points) to 87 s (bands at 638 k-points) on 16 vCPUs (AMD EPYC), summing to 10 min.", "BoltzTraP2, band interpolation and Boltzmann transport, 5 runs (16 atoms): from 2 s (13 bands, 36 irreducible k-points) to 12 s (14 bands, 1,276 irreducible k-points) on 4 vCPUs (AMD EPYC), summing to 23 s.", "Together these used 2.7 vCPU-hours."]}}